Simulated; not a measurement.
{"formula": "La3Mo2O10", "space_group": "P1", "property": "quasiparticle band gap", "method": {"name": "G₀W₀ from r²SCAN, without phonons or spin–orbit coupling, but for the values that name the coupling", "program": "VASP 6.6.1", "known_error": "We have no test on such magnets, and in our tests on 16 magnetic insulators of 3d metals, G₀W₀ from r²SCAN missed the measured gap, mostly an optical one, by 0.35 eV on average and by 1.1 at worst, and was usually too narrow. Our tests of G₀W₀ on magnets broadened the response by 0.4 eV, and not by 0.1 as here, and didn't use VASP's spectral method."}, "notes": ["The d orbitals of Mo are filled as in the ground state, but neither r²SCAN nor G₀W₀ has a U.", "The least direct gap is taken within one spin.", "VASP gives the quasiparticle levels, in the ground state's magnetic order, and our own scripts extrapolate them in k-points and basis and interpolate them between k-points.", "Coordinates of k are in the reciprocal axes of the conventional cell.", "The remaining notes are on the crystal's structure and ground state.", "The gap in r²SCAN+U may be too narrow, but a U on Mo or W can also open a gap in a crystal that is really a metal.", "r²SCAN+U can choose the wrong magnetic order, or give one to a crystal that really has none.", "A U can give moments to a compound with one d electron that really has none, as it does the metal SrVO₃, and VO₂, whose ions really pair."], "caution": "Some of these results are doubtful; see the notes after them.", "structure": {"cell": {"a": 5.535, "b": 6.473, "c": 7.043, "alpha": 83.47, "beta": 67.57, "gamma": 67.51}, "sites": [["La", "1a", 0, 0, 0], ["La", "1a", 0.241, 0.4242, 0.2129], ["La", "1a", 0.6198, 0.2162, 0.5927], ["Mo", "1a", 0.439, 0.853, 0.3789], ["Mo", "1a", 0.8017, 0.568, 0.8275], ["O", "1a", 0.106, 0.378, 0.8888], ["O", "1a", 0.1173, 0.0573, 0.3198], ["O", "1a", 0.3616, 0.951, 0.6387], ["O", "1a", 0.3872, 0.5741, 0.4346], ["O", "1a", 0.4366, 0.7033, 0.011], ["O", "1a", 0.5784, 0.1289, 0.2955], ["O", "1a", 0.6661, 0.2959, 0.901], ["O", "1a", 0.8083, 0.7141, 0.1943], ["O", "1a", 0.8521, 0.4982, 0.5742], ["O", "1a", 0.8555, 0.8284, 0.7761]], "relaxed_in": "r²SCAN+U (U = 2.7 eV on Mo)", "starting_structure": "a calculated one from the Alexandria database"}, "values": {"band_gap_eV": 1.06, "gap_type": "indirect, but nearly direct", "valence_top_at": "zone-boundary point k = (0.5, 0.5, 0)", "conduction_bottom_at": "zone-boundary point k = (0, 0.5, −0.5)", "least_direct_gap_eV": 1.12, "least_direct_gap_at": "zone-boundary point k = (0, 0.5, −0.5)", "numerical_error_eV": 0.07, "band_gap_with_spin_orbit_eV": 1.04, "band_gap_in_r²SCAN_eV": 0.33, "distance_between_the_two_spins'_valence_tops_eV": 2.97, "distance_between_the_two_spins'_conduction_bottoms_eV": 0.06, "quasiparticle_weight_at_valence_top": 0.59, "quasiparticle_weight_at_conduction_bottom": 0.66}, "ground_state": {"method": "r²SCAN+U", "program": "our DFT code", "energy_above_hull_meV_per_atom": 47, "band_gap_eV": 1.18, "magnetic_order": "ferromagnetic", "kind_of_order_is_decided_in_this_method": false}, "notes_on_the_results": {"notes": ["Both edges belong to the majority spin.", "Other k-points, in another valley or along a flat band, lie so near an edge in energy that whether the gap is direct is too close to tell.", "The valence top of the majority spin lies 2.97 eV above the other spin's, and the conduction bottom of the majority spin lies 0.06 eV below the other spin's. So either spin may have the conduction bottom, whichever is named here. The two bottoms lie 0.04 eV apart in r²SCAN+U and 0.07 eV apart in r²SCAN.", "By their charge within the atoms' spheres, the states at the top are 54% Mo d and 23% O p, and those at the bottom 54% Mo d and 15% O p. In these runs r²SCAN's own gap is 0.33 eV. The electrons' permittivity ε∞, in the RPA on r²SCAN's orbitals, is 5.5 on the finest mesh. The quasiparticles' weights Z are 0.59 at the top and 0.66 at the bottom.", "Convergence: meshes of 4 and 8 k-points, with the screening and the empty bands cut off at 100 eV, put the two edge states 1.08 eV apart. Extrapolating the mesh changes that by −0.01 eV, and extrapolating the basis by −0.01 eV. These steps are numerical, and only their sum is G₀W₀'s gap. The basis's effect was found on a coarse mesh, with cutoffs of up to 370 eV, and carried to these states by a fit on their orbitals. The gap's numerical error is about ±0.07 eV, mostly from the basis. The error of the conduction bottoms' distance is about ±0.07 eV.", "With spin–orbit coupling and the spins along c, the gap is 1.04 eV and the two spins' conduction bottoms lie 0.07 eV apart. The shifts are those of like states in self-consistent r²SCAN+U, at the edges' k-points and others near them in energy. That run has a U of 4 eV, starts from the collinear filling of the d orbitals, and tries no other.", "With a weight Z as low as 0.59 the one-step correction is unreliable, which the numerical error doesn't cover.", "The main G₀W₀ runs broaden the response by 0.1 eV, on 512 frequencies, and find the self-energy by VASP's spectral method, with their GW step on an unpatched build. Those for the basis's effect, of which only the differences are used, broaden it by 0.4 eV, on 128, without that method. The numerical error has no term for either broadening, which can leave the gap too wide where the starting gap is narrow.", "The numerical error leaves out that of the integral over frequency in the basis's runs, which is least accurate for empty d levels.", "The remaining notes are on the crystal's structure and ground state.", "Learned potentials relaxed some other structures of this formula and put them higher, and DFT didn't calculate them, so one may still be lower.", "The magnetic order is undecided, since the lowest states are too close to rank with confidence.", "The gap depends on the order: in r²SCAN+U and on the same k-points, another state, with opposed spins and no net moment, has a gap that is 0.07 eV wider."]}, "run_times": {"this_property": ["Our DFT code, r²SCAN+U single point with band energies (15 atoms, 192 k-points, bands at 1 k-point, spin-polarised): 28 s on 16 vCPUs (AMD EPYC)."]}}